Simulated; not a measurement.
{"formula": "NaRh2(P2O7)2", "space_group": "P-1", "property": "electric field gradients and quadrupole couplings", "method": {"name": "r²SCAN", "program": "dft", "known_error": "In our tests on 74 crystals, none a known magnet or with a U, 83 quadrupole couplings lay typically 10% from the measured ones, but small ones can be far off, and in four salts with nearly degenerate d orbitals Fe's Mössbauer splittings were mostly 1.6 to 3 times too large."}, "notes": ["The gradients are for atoms at rest. Vzz is the tensor's principal value of largest size. A coupling is the size of eQVzz/h, for the isotope's tabulated quadrupole moment Q (Stone, IAEA, INDC(NDS)-0833, 2021). A site's number counts its element's sites in the structure's order.", "The gradients are those of the magnetic state, whose order, uneven filling of the orbitals or slight distortion can give a site a gradient or an asymmetry that the structure's symmetry forbids. Where it makes a site's atoms differ, the largest is given. An NQR line leaves out the hyperfine field of that order, which would split it.", "The remaining notes are on the crystal's structure and ground state.", "Without a U, r²SCAN can turn an insulating oxide or halide with moments into a metal.", "r²SCAN can give a metal moments that are too large, or that the real one lacks, and can choose the wrong order."], "caution": "Some of these results are doubtful; see the notes after them.", "values": {"sites": {"Na": {"Vzz_1e21_V_per_m2": -1.82, "asymmetry": 0.37, "Vzz_axis": "towards a neighbouring O", "isotope": "23Na", "quadrupole_coupling_size_MHz": 4.58, "highest_NQR_line_MHz": 2.34}, "Rh1": {"Vzz_1e21_V_per_m2": -7.78, "asymmetry": 0.61}, "Rh2": {"Vzz_1e21_V_per_m2": 4.84, "asymmetry": 0.95}, "P1": {"Vzz_1e21_V_per_m2": 4.51, "asymmetry": 0.31}, "P2": {"Vzz_1e21_V_per_m2": 5.37, "asymmetry": 0.09}, "O1": {"Vzz_1e21_V_per_m2": 10.7, "asymmetry": 0.64, "isotope": "17O", "quadrupole_coupling_size_MHz": 6.6, "highest_NQR_line_MHz": 1.86}, "O2": {"Vzz_1e21_V_per_m2": 12.1, "asymmetry": 0.25, "isotope": "17O", "quadrupole_coupling_size_MHz": 7.48, "highest_NQR_line_MHz": 2.22}, "O3": {"Vzz_1e21_V_per_m2": 13.7, "asymmetry": 0.43, "isotope": "17O", "quadrupole_coupling_size_MHz": 8.48, "highest_NQR_line_MHz": 2.46}, "O4": {"Vzz_1e21_V_per_m2": 10.7, "asymmetry": 0.59, "isotope": "17O", "quadrupole_coupling_size_MHz": 6.63, "highest_NQR_line_MHz": 1.88}, "O5": {"Vzz_1e21_V_per_m2": 11.0, "asymmetry": 0.37, "isotope": "17O", "quadrupole_coupling_size_MHz": 6.83, "highest_NQR_line_MHz": 2.0}, "O6": {"Vzz_1e21_V_per_m2": 11.4, "asymmetry": 0.21, "isotope": "17O", "quadrupole_coupling_size_MHz": 7.09, "highest_NQR_line_MHz": 2.11}, "O7": {"Vzz_1e21_V_per_m2": 10.5, "asymmetry": 0.71, "isotope": "17O", "quadrupole_coupling_size_MHz": 6.5, "highest_NQR_line_MHz": 1.81}}}, "structure": {"cell": {"a": 4.752, "b": 6.963, "c": 7.859, "alpha": 91, "beta": 91.58, "gamma": 107.01}, "sites": [["Na", "1a", 0, 0, 0], ["Rh", "1b", 0, 0, 0.5], ["Rh", "1e", 0.5, 0.5, 0], ["P", "2i", 0.0429, 0.6318, 0.7588], ["P", "2i", 0.384, 0.7611, 0.3052], ["O", "2i", 0.1059, 0.3358, 0.0767], ["O", "2i", 0.1312, 0.8216, 0.6593], ["O", "2i", 0.1851, 0.5408, 0.3514], ["O", "2i", 0.1905, 0.9029, 0.3036], ["O", "2i", 0.3174, 0.566, 0.7899], ["O", "2i", 0.3782, 0.2034, 0.5556], ["O", "2i", 0.4897, 0.7559, 0.1227]], "relaxed_in": "r²SCAN", "starting_structure": "a guess, made by putting other elements into another crystal's structure, and relaxing or resizing it with learned potentials"}, "ground_state": {"method": "r²SCAN", "program": "dft", "energy_above_hull_meV_per_atom": 0, "magnetic_order": "ferromagnetic", "kind_of_order_is_decided_in_this_method": false}, "notes_on_the_results": {"notes": ["At Rh1, Rh2, P1, P2, O1, O2, O3, O4, O5, O6 and O7, a coarser mesh of k-points may change the gradient by up to a quarter, or by 0.04 × 10²¹ V/m² where it is small.", "Where the asymmetry is near 1, Vzz's sign and axis say little.", "The remaining notes are on the crystal's structure and ground state.", "The crystal's relaxation began in space group P1 with 21 atoms in the primitive cell, and ended within 0.03 Å of the higher symmetry of space group P-1.", "The magnetic order is undecided, since the lowest states are too close to rank with confidence.", "The ground state's Fermi level lies about 0.2 eV below a gap of about 1.6 eV, with 1 hole between them for every 21 atoms. A functional without exact exchange, or a high symmetry, can spread out a carrier that the real crystal traps."]}, "run_times": {"this_property": ["r²SCAN single point with electric field gradients, 2 runs (21 atoms, spin-polarised): 2.5 min (385 k-points) and 5.3 min (840 k-points) on 16 vCPUs (AMD EPYC)."]}}